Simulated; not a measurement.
{"material": "Cmcm TiSi₂(001) on P6₃/mmc Ta₂GaC(0001)", "family": "joints between two conductors", "design": {"substrate": "Ta2GaC", "film": "TiSi2 Cmcm", "fit": 1}, "method": "One abrupt interface between two stoichiometric slabs in vacuum, at 0 K, with the film strained to the substrate. Indices are on the axes of each space group's standard setting. Each crystal was relaxed beforehand in r²SCAN+rVV10 in VASP. The learned potential PET-MAD ranked its faces and endings, and with D3 chose the arrangement, and but for magnetic metals and some other magnets set the film's thinning and inner displacements and each slab's far face, which DFT holds as they are. r²SCAN+rVV10 in our DFT code (PAW, 480 eV, dipole correction) relaxed up to 6 Å on each side of the interface, and the same atoms of each slab alone, for up to three pairs of endings. The values are those of the pair with the highest work of separation less the cost of its two cuts, which is the potential's less what the bare slabs gain in DFT.", "check_against_measurements": {"summary": "The works were compared with published values for 30 pairs. The 6 pairs of solid elements, whose values rest on estimated surface energies, were 0.27 J/m² off (root mean square), but the 24 of a metal on a carbide, nitride or boride, mostly measured as liquid drops and then raised by 28% (the median by which the solid metals' calculated surface energies exceed their liquids' measured surface tensions), were 1.3 J/m² too high on average, and their differences hardly beat predicting none (1.15 against 1.26 J/m²). The work functions of 41 faces, nearly all of elements, were 0.31 eV off, and 0.11 eV too low on average. Works between other compounds, and the distance, are unchecked. About a fifth of the library was added after this comparison: most of its magnets, ordered alloys and semimetals, every crystal of over 24 atoms, and those with Pr, Nd or a noble gas.", "properties": {"work of separation": {"bar": "missed, with an error in a change of 1.18 J/m², against a bar of 0.45 and 1.44 for predicting no change", "least_change_taken_as_resolved": "1.45 J/m²"}, "contact potential": {"bar": "missed, with an error in a change of 0.41 eV, against a bar of 0.30 and 0.82 for predicting no change", "least_change_taken_as_resolved": "0.45 eV"}}}, "warnings": ["Nothing tests how far the two crystals would react in time, or whether this interface could be grown. Other faces, endings or oxygen contents can give very different values."], "substrate": {"formula": "Ta2GaC", "space_group": "P6_3/mmc", "lattice_lengths_A": [3.097, 3.097, 13.534], "face": "(0001)", "cells_in_the_ending": 1, "outer_planes_before_relaxing": "Ta, C at 1.2 Å, Ta at 2.5 Å", "on_the_relaxed_bare_face": "each element's outermost atom lies at a depth of 0.0 Å for Ta, 1.2 Å for C and 4.6 Å for Ga", "bare_work_function_eV": 5.08}, "film": {"formula": "TiSi2", "space_group": "Cmcm", "lattice_lengths_A": [3.522, 13.501, 3.563], "face": "(001)", "cells_in_the_ending": 1, "outer_planes_before_relaxing": "TiSi₂, TiSi₂ at 1.8 Å", "on_the_relaxed_bare_face": "each element's outermost atom lies at a depth of 0.0 Å for Si and 0.2 Å for Ti", "note": "The lattice lengths are the unstrained crystal's, and the bare levels the strained film's.", "bare_work_function_eV": 4.52}, "fit": "5 cells of TiSi₂(001) on 14 of Ta₂GaC(0001), with [5-10] along [01-10], in 116.3 Å² and 217 atoms; the film is strained by +1.2% and −3.4% in the plane and +0.9% along its normal", "values": {"work_of_separation_J_per_m2": 4.6, "shortest_distance_across_A": 2.57, "contact_potential_eV": -0.56}, "standard_errors": {}, "definitions": {"work_of_separation_J_per_m2": "The energy to part the interface into two relaxed slabs, with the film still strained.", "shortest_distance_across_A": "The shortest distance between an atom of the substrate and one of the film.", "contact_potential_eV": "The film's work function less the substrate's, on the bare faces that join."}, "search": ["the learned potential PET-MAD, with D3's dispersion, relaxed 32 placings of 2 pairs of endings, and has a work of separation of 5.14 J/m² for this one", "Ta₂GaC ends, before relaxing and in one cell of its face, in Ta, C at 1.2 Å, Ta at 2.5 Å", "TiSi₂ ends, before relaxing and in one cell of its face, in TiSi₂, TiSi₂ at 1.8 Å"], "other_endings": [], "bonding": "shortest distance across 2.57 Å (Si–Ta, the film's atom first); contacts within 1.17 times their covalent radii and 0.7 Å of both atoms' shortest: Si–Ta 22.4 per nm² at 2.57–3.08 Å, Ti–Ta 11.2 per nm² at 2.75–3.34 Å", "structure": {"cell_A": [[-9.29, -5.363, 0.0], [3.097, -10.727, 0.0], [0.0, 0.0, 38.4]], "symbols": "Ga Ta C Ta Ga Ta C Ta Ga Ta C Ta Ga Ta C Ta Ga Ta C Ta Ga Ta C Ta Ga Ta C Ta Ga Ta C Ta Ga Ta C Ta Ga Ta C Ta Ga Ta C Ta Ga Ta C Ta Ga Ta C Ta Ga Ta C Ta Ga Ta C Ta Ga Ta C Ta Ga Ta C Ta Ga Ta C Ta Ga Ta C Ta Ga Ta C Ta Ga Ta C Ta Ga Ta C Ta Ga Ta C Ta Ga Ta C Ta Ga Ta C Ta Ga Ta C Ta Ga Ta C Ta Ga Ta C Ta Ti Si Si Ti Si Si Ti Si Si Ti Si Si Ti Si Si Ti Si Si Ti Si Si Ti Si Si Ti Si Si Ti Si Si Ti Si Si Ti Si Si Ti Si Si Ti Si Si Ti Si Si Ti Si Si Ti Si Si Ti Si Si Ti Si Si Ti Si Si Ti Si Si Ti Si Si Ti Si Si Ti Si Si Ti Si Si Ti Si Si Ti Si Si Ti Si Si Ti Si Si Ti Si Si Ti Si Si Ti Si Si Ti Si Si Ti Si Si Ti Si Si", "substrate_atoms": 112, "positions_from_the_learned_potential_A": [[-4.64, -11.62, 7.0], [-3.1, -12.51, 9.13], [-4.64, -13.41, 10.36], [-4.64, -11.62, 11.62], [-3.1, -12.51, 13.77], [-4.66, -11.61, 16.0], [-4.64, -13.41, 17.23], [-3.07, -12.46, 18.48], [-6.19, -8.94, 7.0], [-4.64, -9.83, 9.13], [-6.19, -10.72, 10.36], [-6.19, -8.93, 11.62], [-4.64, -9.83, 13.77], [-6.16, -8.97, 15.95], [-6.18, -10.77, 17.26], [-4.69, -9.78, 18.59], [-7.74, -6.26, 7.0], [-6.19, -7.15, 9.13], [-7.74, -8.04, 10.36], [-7.74, -6.25, 11.62], [-6.19, -7.15, 13.77], [-7.73, -6.25, 15.91], [-7.72, -8.07, 17.12], [-6.23, -7.12, 18.39], [-3.09, -8.94, 7.0], [-1.55, -9.83, 9.13], [-3.09, -10.72, 10.36], [-3.1, -8.93, 11.62], [-1.55, -9.83, 13.77], [-3.14, -8.94, 15.95], [-3.12, -10.68, 17.23], [-1.51, -9.73, 18.42], [-4.64, -6.26, 7.0], [-3.1, -7.15, 9.13], [-4.64, -8.04, 10.36], [-4.64, -6.25, 11.62], [-3.1, -7.15, 13.77], [-4.65, -6.25, 15.93], [-4.65, -8.03, 17.21], [-3.09, -7.07, 18.41], [-6.19, -3.58, 7.0], [-4.64, -4.46, 9.13], [-6.19, -5.36, 10.36], [-3.1, -14.3, 11.62], [-4.64, -4.47, 13.77], [-3.11, -14.27, 15.95], [-6.17, -5.34, 17.15], [-4.6, -4.4, 18.44], [0.0, -8.94, 7.0], [1.55, -9.83, 9.13], [0.0, -10.72, 10.36], [0.0, -8.93, 11.62], [1.55, -9.83, 13.77], [0.0, -8.95, 15.92], [-0.01, -10.71, 17.16], [1.58, -9.93, 18.45], [-1.55, -6.26, 7.0], [0.0, -7.15, 9.13], [-1.55, -8.04, 10.36], [-1.55, -6.25, 11.62], [-0.0, -7.15, 13.77], [-1.57, -6.27, 15.87], [-1.58, -8.01, 17.12], [0.02, -7.13, 18.33], [-3.09, -3.58, 7.0], [-1.55, -4.46, 9.13], [-3.09, -5.36, 10.36], [-3.1, -3.57, 11.62], [-1.55, -4.47, 13.77], [-3.13, -3.54, 15.89], [-3.11, -5.34, 17.09], [-1.54, -4.47, 18.28], [-1.55, -11.62, 7.0], [0.0, -12.51, 9.13], [-1.55, -13.41, 10.36], [-1.55, -11.62, 11.62], [-0.0, -12.51, 13.77], [-1.59, -11.58, 15.94], [-1.56, -13.37, 17.14], [0.01, -12.49, 18.37], [1.55, -6.26, 7.0], [-6.19, -12.51, 9.13], [1.55, -8.04, 10.36], [1.55, -6.25, 11.62], [-6.19, -12.51, 13.77], [1.59, -6.3, 15.93], [1.57, -8.11, 17.22], [-6.2, -12.6, 18.58], [0.0, -3.58, 7.0], [-7.74, -9.83, 9.13], [0.0, -5.36, 10.36], [0.0, -3.57, 11.62], [-7.74, -9.83, 13.77], [0.02, -3.59, 15.87], [-0.0, -5.38, 17.07], [-7.76, -9.86, 18.37], [-1.55, -0.89, 7.0], [0.0, -1.78, 9.13], [-1.55, -2.68, 10.36], [1.55, -11.62, 11.62], [-0.0, -1.79, 13.77], [1.54, -11.59, 15.9], [-1.56, -2.68, 17.08], [-0.01, -1.86, 18.3], [-6.19, -14.3, 7.0], [-4.64, -15.19, 9.13], [-6.19, -16.09, 10.36], [-6.19, -14.3, 11.62], [-4.64, -15.2, 13.77], [-6.19, -14.29, 15.95], [-9.28, -5.38, 17.15], [-7.72, -4.52, 18.41], [-3.67, -13.93, 31.21], [-2.43, -5.13, 31.4], [-1.17, -13.08, 31.27], [-2.49, -3.17, 29.49], [-3.61, -12.08, 29.48], [-4.95, -3.97, 29.53], [-3.65, -13.93, 27.69], [-2.57, -4.99, 27.7], [-1.2, -13.1, 27.7], [-2.5, -3.15, 25.94], [-3.6, -12.09, 25.94], [-4.95, -3.98, 25.94], [-3.65, -13.95, 24.19], [-2.57, -5.0, 24.18], [-1.2, -13.11, 24.16], [-2.49, -3.17, 22.47], [-3.61, -12.11, 22.46], [-4.91, -4.02, 22.4], [-3.67, -13.97, 20.77], [-2.67, -5.04, 20.49], [-1.22, -13.2, 20.56], [-2.43, -10.71, 31.21], [-1.19, -1.91, 31.4], [0.07, -9.86, 31.27], [1.85, -10.68, 29.49], [-2.38, -8.86, 29.48], [-0.61, -11.48, 29.53], [-2.41, -10.71, 27.69], [-1.33, -1.78, 27.7], [0.04, -9.88, 27.7], [1.84, -10.66, 25.94], [-2.36, -8.87, 25.94], [-0.62, -11.49, 25.94], [-2.41, -10.72, 24.18], [-1.33, -1.75, 24.18], [0.05, -9.87, 24.14], [1.84, -10.61, 22.38], [-2.36, -8.89, 22.43], [-0.56, -11.52, 22.38], [-2.39, -10.81, 20.79], [-1.37, -1.74, 20.47], [0.0, -9.84, 20.58], [-1.19, -7.49, 31.21], [-6.14, -14.78, 31.4], [1.3, -6.65, 31.27], [-6.2, -12.82, 29.49], [-1.14, -5.64, 29.48], [0.63, -8.26, 29.53], [-1.18, -7.5, 27.69], [-6.28, -14.65, 27.7], [1.27, -6.66, 27.7], [-6.21, -12.81, 25.94], [-1.13, -5.65, 25.94], [0.62, -8.27, 25.94], [-1.17, -7.49, 24.18], [-6.3, -14.62, 24.17], [1.28, -6.65, 24.13], [-6.23, -12.77, 22.35], [-1.18, -5.61, 22.4], [0.62, -8.24, 22.34], [-1.25, -7.45, 20.74], [-6.17, -14.61, 20.47], [1.27, -6.5, 20.47], [0.05, -4.28, 31.21], [-4.9, -11.56, 31.4], [-6.75, -8.79, 31.27], [-4.96, -9.6, 29.49], [0.1, -2.43, 29.48], [-7.42, -10.41, 29.53], [0.06, -4.28, 27.69], [-5.05, -11.43, 27.7], [-6.78, -8.81, 27.7], [-4.97, -9.59, 25.94], [0.11, -2.44, 25.94], [-7.43, -10.41, 25.94], [0.06, -4.27, 24.17], [-5.07, -11.43, 24.17], [-6.77, -8.81, 24.14], [-4.97, -9.62, 22.38], [0.05, -2.38, 22.4], [-7.44, -10.38, 22.33], [-0.04, -4.19, 20.69], [-4.81, -11.58, 20.48], [-6.7, -8.78, 20.47], [-8.0, -6.42, 31.21], [-3.66, -8.34, 31.4], [-5.51, -5.57, 31.27], [-3.73, -6.39, 29.49], [-4.85, -15.3, 29.48], [-6.18, -7.19, 29.53], [-7.99, -6.42, 27.69], [-3.81, -8.21, 27.7], [-5.54, -5.59, 27.7], [-3.74, -6.37, 25.94], [-4.84, -15.31, 25.94], [-6.19, -7.2, 25.94], [-7.99, -6.43, 24.18], [-3.81, -8.23, 24.17], [-5.54, -5.61, 24.16], [-3.74, -6.41, 22.44], [-4.88, -15.29, 22.44], [-6.18, -7.21, 22.35], [-8.07, -6.36, 20.71], [-3.66, -8.4, 20.53], [-5.57, -5.61, 20.55]], "relaxed_positions_A": [[-4.64, -11.62, 7.0], [-3.1, -12.51, 9.13], [-4.64, -13.41, 10.36], [-4.64, -11.62, 11.62], [-3.1, -12.51, 13.77], [-4.66, -11.61, 15.97], [-4.64, -13.4, 17.21], [-3.1, -12.46, 18.45], [-6.19, -8.94, 7.0], [-4.64, -9.83, 9.13], [-6.19, -10.72, 10.36], [-6.19, -8.93, 11.62], [-4.64, -9.83, 13.77], [-6.16, -8.97, 15.95], [-6.17, -10.76, 17.24], [-4.66, -9.81, 18.57], [-7.74, -6.26, 7.0], [-6.19, -7.15, 9.13], [-7.74, -8.04, 10.36], [-7.74, -6.25, 11.62], [-6.19, -7.15, 13.77], [-7.72, -6.27, 15.92], [-7.72, -8.07, 17.15], [-6.19, -7.13, 18.39], [-3.09, -8.94, 7.0], [-1.55, -9.83, 9.13], [-3.09, -10.72, 10.36], [-3.1, -8.93, 11.62], [-1.55, -9.83, 13.77], [-3.12, -8.93, 15.93], [-3.11, -10.69, 17.2], [-1.55, -9.74, 18.4], [-4.64, -6.26, 7.0], [-3.1, -7.15, 9.13], [-4.64, -8.04, 10.36], [-4.64, -6.25, 11.62], [-3.1, -7.15, 13.77], [-4.65, -6.25, 15.93], [-4.64, -8.04, 17.19], [-3.07, -7.11, 18.38], [-6.19, -3.58, 7.0], [-4.64, -4.46, 9.13], [-6.19, -5.36, 10.36], [-3.1, -14.3, 11.62], [-4.64, -4.47, 13.77], [-3.09, -14.28, 15.95], [-6.17, -5.35, 17.17], [-4.61, -4.4, 18.42], [0.0, -8.94, 7.0], [1.55, -9.83, 9.13], [0.0, -10.72, 10.36], [0.0, -8.93, 11.62], [1.55, -9.83, 13.77], [0.0, -8.94, 15.92], [-0.02, -10.71, 17.15], [1.58, -9.88, 18.42], [-1.55, -6.26, 7.0], [0.0, -7.15, 9.13], [-1.55, -8.04, 10.36], [-1.55, -6.25, 11.62], [0.0, -7.15, 13.77], [-1.54, -6.25, 15.89], [-1.56, -8.01, 17.11], [0.02, -7.14, 18.34], [-3.09, -3.58, 7.0], [-1.55, -4.46, 9.13], [-3.09, -5.36, 10.36], [-3.1, -3.57, 11.62], [-1.55, -4.47, 13.77], [-3.11, -3.56, 15.91], [-3.11, -5.35, 17.12], [-1.54, -4.47, 18.33], [-1.55, -11.62, 7.0], [0.0, -12.51, 9.13], [-1.55, -13.41, 10.36], [-1.55, -11.62, 11.62], [0.0, -12.51, 13.77], [-1.57, -11.59, 15.94], [-1.56, -13.37, 17.16], [0.02, -12.48, 18.35], [1.55, -6.26, 7.0], [-6.19, -12.51, 9.13], [1.55, -8.04, 10.36], [1.55, -6.25, 11.62], [-6.19, -12.51, 13.77], [1.58, -6.3, 15.94], [1.57, -8.09, 17.2], [-6.19, -12.57, 18.56], [0.0, -3.58, 7.0], [-7.74, -9.83, 9.13], [0.0, -5.36, 10.36], [0.0, -3.57, 11.62], [-7.74, -9.83, 13.77], [0.02, -3.59, 15.9], [0.0, -5.37, 17.11], [-7.75, -9.87, 18.37], [-1.55, -0.89, 7.0], [0.0, -1.78, 9.13], [-1.55, -2.68, 10.36], [1.55, -11.62, 11.62], [0.0, -1.79, 13.77], [1.55, -11.6, 15.91], [-1.56, -2.68, 17.1], [0.0, -1.85, 18.33], [-6.19, -14.3, 7.0], [-4.64, -15.19, 9.13], [-6.19, -16.09, 10.36], [-6.19, -14.3, 11.62], [-4.64, -15.2, 13.77], [-6.17, -14.29, 15.94], [-9.28, -5.38, 17.15], [-7.72, -4.5, 18.38], [-3.66, -13.93, 31.3], [-2.42, -5.13, 31.5], [-1.17, -13.09, 31.37], [-2.48, -3.17, 29.59], [-3.61, -12.08, 29.58], [-4.94, -3.98, 29.63], [-3.65, -13.94, 27.79], [-2.56, -5.0, 27.8], [-1.2, -13.1, 27.8], [-2.49, -3.16, 26.04], [-3.6, -12.09, 26.03], [-4.95, -3.98, 26.04], [-3.67, -13.93, 24.27], [-2.57, -5.01, 24.27], [-1.2, -13.11, 24.23], [-2.47, -3.17, 22.53], [-3.6, -12.11, 22.5], [-4.91, -4.01, 22.45], [-3.64, -13.97, 20.79], [-2.72, -4.97, 20.57], [-1.15, -13.22, 20.58], [-2.42, -10.72, 31.3], [-1.18, -1.91, 31.5], [0.07, -9.87, 31.37], [1.85, -10.68, 29.59], [-2.37, -8.87, 29.58], [-0.61, -11.49, 29.63], [-2.41, -10.72, 27.79], [-1.33, -1.78, 27.8], [0.04, -9.89, 27.8], [1.84, -10.66, 26.04], [-2.36, -8.88, 26.03], [-0.61, -11.49, 26.04], [-2.41, -10.71, 24.26], [-1.31, -1.76, 24.25], [0.05, -9.88, 24.2], [1.86, -10.64, 22.41], [-2.36, -8.88, 22.47], [-0.56, -11.52, 22.39], [-2.4, -10.81, 20.8], [-1.36, -1.84, 20.51], [-0.02, -9.82, 20.57], [-1.19, -7.5, 31.3], [-6.14, -14.78, 31.5], [1.31, -6.65, 31.37], [-6.2, -12.83, 29.59], [-1.13, -5.65, 29.58], [0.63, -8.27, 29.63], [-1.17, -7.5, 27.79], [-6.28, -14.65, 27.8], [1.28, -6.67, 27.8], [-6.21, -12.81, 26.04], [-1.12, -5.66, 26.03], [0.63, -8.27, 26.04], [-1.18, -7.49, 24.24], [-6.28, -14.64, 24.24], [1.28, -6.66, 24.2], [-6.21, -12.8, 22.39], [-1.2, -5.59, 22.45], [0.62, -8.24, 22.37], [-1.25, -7.4, 20.76], [-6.13, -14.66, 20.48], [1.28, -6.51, 20.51], [0.05, -4.28, 31.3], [-4.9, -11.57, 31.5], [-6.74, -8.8, 31.37], [-4.96, -9.61, 29.59], [0.11, -2.43, 29.58], [-7.42, -10.41, 29.63], [0.07, -4.28, 27.79], [-5.04, -11.44, 27.8], [-6.77, -8.81, 27.8], [-4.97, -9.59, 26.04], [0.12, -2.44, 26.03], [-7.42, -10.42, 26.04], [0.06, -4.26, 24.25], [-5.05, -11.44, 24.24], [-6.77, -8.81, 24.21], [-4.96, -9.62, 22.41], [0.05, -2.37, 22.44], [-7.44, -10.4, 22.39], [-0.03, -4.2, 20.73], [-4.8, -11.59, 20.51], [-6.7, -8.77, 20.52], [-8.0, -6.42, 31.3], [-3.66, -8.35, 31.5], [-5.5, -5.58, 31.37], [-3.72, -6.39, 29.59], [-4.85, -15.3, 29.58], [-6.18, -7.2, 29.63], [-7.98, -6.43, 27.79], [-3.8, -8.22, 27.8], [-5.53, -5.59, 27.8], [-3.73, -6.37, 26.04], [-4.84, -15.31, 26.03], [-6.18, -7.2, 26.04], [-8.0, -6.41, 24.25], [-3.8, -8.25, 24.25], [-5.54, -5.61, 24.23], [-3.73, -6.41, 22.51], [-4.87, -15.27, 22.47], [-6.17, -7.21, 22.4], [-8.03, -6.38, 20.74], [-3.69, -8.35, 20.56], [-5.48, -5.61, 20.59]], "largest_force_eV_per_A": 0.058}, "run_times": ["structure search with the learned potential PET-MAD and D3 (217 atoms): 224 s on 16 vCPUs (Intel Xeon).", "r²SCAN+rVV10 relaxation of a slab in our DFT code, 3 runs (105 to 217 atoms): 59 to 791 s each on 16 vCPUs (Intel Xeon).", "r²SCAN+rVV10 single point of a slab in our DFT code (217 atoms): 492 s on 60 vCPUs (Intel Xeon).", "r²SCAN+rVV10 single point of a slab in our DFT code, 2 runs (105 to 112 atoms): 66 to 152 s each on 16 vCPUs (Intel Xeon)."]}